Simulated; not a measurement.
{"formula": "ZnMnIn2F6", "space_group": "Fm-3m", "property": "phonon spectrum", "method": {"name": "harmonic phonons by finite displacements in r²SCAN+U", "program": "Our DFT code for the forces and phonopy 4.13 for the interpolation, with our own scripts for the force constants and sums", "known_error": "In our tests of r²SCAN, 11 of 136 crystals with a measured structure had an imaginary mode, and in 7 crystals whose lowest mode was at 20i to 73i cm⁻¹, VASP's lay within 9 cm⁻¹ of it."}, "notes": ["The force constants are from frozen waves at 4 distinct wavevectors, on a superlattice that is at least 11 Å across.", "Its magnetic state has less symmetry than its space group, as has any distortion that comes with it, which can split modes, and where it makes two kinds of one named point, the softer is listed.", "The LO–TO splitting is from Born charges and ε∞ found by perturbation theory in our DFT code with PBEsol+U, on the crystal as relaxed in PBEsol+U, with a U of 3.9 eV on Mn, so the longitudinal modes and the highest frequency are less sure than the rest.", "The zone's boundary is listed only where a wave doubles the cell.", "The dispersion's lines are in the reciprocal axes of the conventional cell, and run from Γ up to the wave that doubles the primitive cell. A point with * is interpolated, which is least sure for the lowest branches, and can make a real mode imaginary. At ζ = 0 the longitudinal modes have their shift for that direction. The moments make some equivalent directions unlike. Each line is only one of those, and its indices don't say which.", "A negative frequency is an imaginary one.", "The remaining notes are on the crystal's structure and ground state.", "In our tests on five chlorides and bromides, the gap in r²SCAN with a U was up to 1.5 eV too narrow. We have tested no fluoride, whose gap may be several eV too narrow.", "r²SCAN+U can choose the wrong magnetic order, or give one to a crystal that really has none."], "caution": "Some of these results are doubtful; see the notes after them.", "values": {"has_imaginary_modes": true, "most_imaginary_frequency_cm-1": -42, "most_imaginary_at": "Γ", "highest_frequency_cm-1": 475, "optical_frequencies_at_gamma_cm-1": [-42, -42, -42, 32, 32, 32, 63, 63, 63, 136, 136, 136, 138, 138, 138, 142, 142, 142, 226, 226, 226, 264, 264, 371, 371, 371, 475], "frequencies_at_zone_boundary_cm-1": {"L": [2, 2, 16, 16, 58, 58, 77, 77, 81, 81, 98, 114, 139, 139, 151, 151, 154, 171, 176, 176, 180, 180, 246, 246, 317, 317, 337, 337, 443, 459], "X": [18, 18, 20, 20, 29, 66, 82, 82, 94, 112, 113, 113, 116, 116, 137, 154, 154, 156, 156, 180, 228, 228, 240, 264, 294, 368, 370, 370, 380, 444]}, "dispersion_cm-1": {"(ζ, 0, 0)": {"ζ = 0": [-42, -42, 0, 0, 0, 32, 32, 32, 63, 63, 63, 97, 136, 136, 136, 138, 138, 138, 142, 142, 226, 226, 226, 246, 264, 264, 371, 371, 419, 475], "ζ = 1/2*": [-22, -21, 20, 20, 39, 50, 50, 62, 74, 92, 92, 130, 130, 135, 140, 142, 142, 149, 149, 172, 193, 227, 227, 262, 264, 315, 371, 371, 405, 467], "ζ = 1": [18, 18, 20, 20, 29, 66, 82, 82, 94, 112, 113, 113, 116, 116, 137, 154, 154, 156, 156, 180, 228, 228, 240, 264, 294, 368, 370, 370, 380, 444]}, "(ζ, ζ, 0)": {"ζ = 0": [-42, -42, 0, 0, 0, 32, 32, 32, 63, 63, 63, 97, 136, 136, 136, 138, 138, 138, 142, 142, 226, 226, 226, 246, 264, 264, 371, 371, 419, 475], "ζ = 1/2*": [-14, 14, 30, 36, 45, 62, 69, 72, 88, 93, 103, 121, 129, 136, 137, 143, 151, 165, 170, 185, 185, 200, 242, 258, 295, 317, 337, 370, 427, 459], "ζ = 1": [18, 18, 20, 20, 29, 66, 82, 82, 94, 112, 113, 113, 116, 116, 137, 154, 154, 156, 156, 180, 228, 228, 240, 264, 294, 368, 370, 370, 380, 444]}, "(ζ, ζ, ζ)": {"ζ = 0": [-42, -42, 0, 0, 0, 32, 32, 32, 63, 63, 63, 97, 136, 136, 136, 138, 138, 138, 142, 142, 226, 226, 226, 246, 264, 264, 371, 371, 419, 475], "ζ = 1/4*": [-29, -29, 27, 27, 42, 42, 43, 65, 77, 80, 80, 106, 129, 136, 136, 145, 145, 155, 155, 175, 206, 206, 218, 256, 287, 287, 360, 360, 427, 471], "ζ = 1/2": [2, 2, 16, 16, 58, 58, 77, 77, 81, 81, 98, 114, 139, 139, 151, 151, 154, 171, 176, 176, 180, 180, 246, 246, 317, 317, 337, 337, 443, 459]}}, "density_of_states": {"bin_width_cm-1": 25, "percent_of_modes": [6, 8, 8, 9, 8, 13, 9, 6, 4, 3, 4, 3, 3, 2, 5, 0, 2, 2, 2, 0], "percent_imaginary": 2.4}, "mean_frequency_cm-1": null, "zero_point_energy_meV_per_atom": null, "vibrational_entropy_J_per_K_mol_atoms": null, "isochoric_heat_capacity_J_per_K_mol_atoms": null}, "structure": {"cell": {"a": 8.356}, "sites": [["Zn", "4a", 0, 0, 0], ["Mn", "4b", 0.5, 0.5, 0.5], ["In", "8c", 0.25, 0.25, 0.25], ["F", "24e", 0.2451, 0, 0]], "relaxed_in": "r²SCAN+U (U = 1.7 eV on Mn)", "starting_structure": "a calculated one from the Alexandria database"}, "ground_state": {"method": "r²SCAN+U", "program": "our DFT code", "energy_above_hull_meV_per_atom": 62, "magnetic_order": "antiferromagnetic"}, "notes_on_the_results": {"notes": ["There are imaginary modes at 1 of the 4 wavevectors that were calculated. The lowest calculated mode is 42i cm⁻¹ at Γ. It has 55% of its kinetic energy on F and 41% on In. F moves furthest. So the crystal would distort at 0 K, unless zero-point motion prevents it. Heat can make such a structure stable, which harmonic phonons can't show.", "The optical frequencies at Γ are without the shift of the longitudinal modes, which takes none above the highest.", "The sums over the modes don't count as values, since they need every mode to be real. With every imaginary mode, which is 2.4% of all, taken as a real one of the same size, the sums over the zone give a mean frequency of 168 cm⁻¹, a zero-point energy of 31.3 meV per atom, and at 298 K an entropy of 39.3 and a heat capacity of 23.1 J/(K·mol of atoms). The lowest gap in the spectrum runs from 371 to 380 cm⁻¹.", "The forces are those of its calculated antiferromagnetic order at 0 K."]}, "run_times": {"this_property": ["Our DFT code, r²SCAN+U single point (20 atoms, 64 k-points, spin-polarised): 28 s on 4 vCPUs (AMD EPYC).", "Our DFT code, r²SCAN+U single point, 29 runs (spin-polarised): from 13 s (20 atoms, 64 k-points) to 37 s (40 atoms, 32 k-points) on 16 vCPUs, summing to 11 min.", "Our DFT code, PBEsol+U single point (20 atoms, 36 k-points, spin-polarised): 10 s on 4 vCPUs (AMD EPYC).", "Our DFT code, PBEsol+U relaxation (20 atoms, 36 k-points, spin-polarised, 5 steps): 18 s on 4 vCPUs (AMD EPYC).", "Our DFT code, PBEsol+U relaxation (20 atoms, 150 k-points, spin-polarised, 2 steps): 10 s on 16 vCPUs (AMD EPYC).", "Our DFT code, PBEsol+U single point with band energies, 2 runs (20 atoms, 150 k-points, spin-polarised): 9 s (bands at 24 k-points) and 15 s (bands at 65 k-points) on 16 vCPUs (AMD EPYC).", "Our DFT code, PBEsol+U DFPT permittivity and Born charges with their ground state (20 atoms, 64 k-points, further k-points of its own for the field's response, spin-polarised): 25 s on 16 vCPUs (AMD EPYC).", "phonopy, phonon spectrum and thermal properties from given force constants (10 atoms): 3 s on 4 vCPUs (AMD EPYC).", "phonopy, phonon density of states from given force constants (10 atoms): 2 s on 4 vCPUs (AMD EPYC).", "phonopy, phonon dispersion from given force constants (10 atoms): 2 s on 4 vCPUs (AMD EPYC).", "Together these used 3.2 vCPU-hours."]}}